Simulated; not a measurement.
{"property": "formation energy and charge levels of a defect in a 2D semiconductor or insulator", "host": "monolayer ZrS₂ (1T)", "formula": "ZrS2", "defect": "Te on a site of S", "symbol": "Te_S", "series": ["Atoms on a site of S, in monolayer ZrS₂, with what is put in changing", "Monolayers with Te on the site of an anion, with the host changing"], "method": "Plane-wave PAW DFT in our DFT code, on a free-standing monolayer that repeats only in its plane, with no symmetry and no vibrations. r²SCAN+rVV10 made 58 rough relaxations in a cell of 36 sites at one k-point, from different sites, remade bonds, random moves and net spins, and from the lowest neutral shapes among 120 relaxations in the learned potential PET-MAD and in another. r²SCAN+rVV10 relaxed the lowest few at each charge in the main cell of 108 sites at Γ, and HSE06, which has no dispersion here, relaxed the lowest few of those, and each charge's shape at the next. r²SCAN+rVV10 also tried HSE06's lowest. rev-vdW-DF2 relaxed only r²SCAN+rVV10's lowest, or failing that HSE06's. Each of these three functionals has its own lattice, which is held. Forces were brought under 0.025 eV/Å. The charges from −2 to +2 were tried. The screened hybrid is a single point on HSE06's structure. It is r²SCAN with a share of exact exchange that follows the sheet's calculated screening, from 9% at short range to 100% at long range. Spin–orbit coupling is only in the values that name it, which are single points with any moment along the normal. Each listed charge's lowest state in the main cell was tested by our DFT code's search for lower electronic states. A charged cell is corrected to a lone defect by our own form of the dielectric-slab correction (after Komsa and others, Phys. Rev. X 4, 031044), with r²SCAN+rVV10's static polarisabilities and the far atoms' potentials.", "lab_check_and_known_error": "This kind missed its lab check for levels, sites and ionisation energies, and passed it for the type of doping. The levels were measured by tunnelling in Mo and W dichalcogenides on substrates, while these sheets are free, and are themselves uncertain by 0.1 to 0.35 eV. With spin–orbit shifts added, HSE06's one-electron levels missed 21 measured depths by 0.30 eV on average (14% of the gap, against a mark of 10%), mostly by being shallower, and ordered 87% of clearly different pairs rightly. Its charge transition levels missed 12 by 0.29 eV (15%), the screened hybrid's by 0.27 (14%), and both ordered only 55% rightly. HSE06 had the measured type of doping in 24 of 26 cases, and the site, shape or spin in 10 of 14, some of them measured on thicker crystals, and two hosts' ionisation energies missed by 3% on average. Before doubtful measurements were set aside those were 25 of 29, 10 of 15 and, for three hosts, 6%. No formation energy was checked against a measurement. In r²SCAN+rVV10, and mostly in Mo and W dichalcogenides, a cell about twice as large moved formation energies and levels by 0.02 eV on average (under 1% of the mean energy or gap), though a shallow carrier's can move by 0.2. In that functional VASP repeated 49 formation energies to 0.02 eV on average (0.7% of their mean size), and 99 levels to under 0.01 eV (0.3% of the gap). In 59 cases from across this kind, a search with three times the starts found an HSE06 state that was over 0.1 eV lower (4% of a typical gap) at 10 of 195 charges, by up to 0.85 eV, though at none in a Mo or W dichalcogenide.", "definitions": "A defect counts as named while its guests stay near their sites and no other atom leaves its own by most of a bond. Other defects of the same atoms, such as swaps, weren't searched in full. Charge transition levels are thermodynamic, between the lowest shapes and spins found at each charge, and include the weakly screened energy of charging a sheet in vacuum. Of the band gaps, only the screened hybrid's and G₀W₀'s have that energy too, so a level just beyond another method's edge (a negative depth) can be inside a free sheet's gap. The screened hybrid's depths can be a few tenths of an eV too large, as its gap is mostly wider than G₀W₀'s and lacks spin–orbit coupling. A substrate or a dielectric would narrow the gap, and make donors and acceptors shallower. A carrier spreads over the cell if its mean weight on the outer half of the atoms is over 60% of that on all. A charge that is only such a carrier isn't counted, and a method that doesn't hold a charge has no value for its levels. A defect that is positive at mid-gap acts as a donor, and one that is negative as an acceptor, while a neutral one may still be a deep trap. There two charges are given where a level lies within 0.1 eV, and a neutral defect's spread carrier counts as given up. The screening length is 2π times the in-plane polarisability. One-electron levels are Kohn–Sham eigenvalues above that method's valence band, aligned by the far atoms with no charge correction. They're among the ten bands on either side of the last filled one, less those that spread over the cell. Without spin or spin–orbit coupling each holds two electrons. HSE06's solid reservoirs have r²SCAN+rVV10's cells, which are scaled to its own minimum unless they hold layers, chains or molecules. In a limit that is rich in one of the host's elements, the monolayer sets the other's, and no further compound is considered. A method in which the monolayer is unstable against its elements has no such limits. Heights count from the bent sheet, and nearest atoms are in Å from the defect's middle, with z along the normal. Moments are Hirshfeld's. A small v is a vacancy.", "notes": ["At the charge -1, HSE06 didn't hold a further electron at the defect.", "At the charge -2, r²SCAN+rVV10 didn't hold a further electron at the defect."], "host_values": {"lattice_constants_Å": {"HSE06": [3.678], "r²SCAN+rVV10": [3.678], "rev-vdW-DF2": [3.664]}, "bonds_in_HSE06_Å": {"Zr–S": [2.56]}, "band_gap_eV": {"HSE06": 2.05, "screened hybrid": 2.86, "r²SCAN+rVV10": 1.54, "rev-vdW-DF2": 1.14, "r²SCAN+rVV10 with spin–orbit coupling": 1.49, "G₀W₀ from r²SCAN, on HSE06's structure": 2.77}, "valence_band_from_the_vacuum_eV": {"HSE06": -7.11, "screened hybrid": -7.51, "r²SCAN+rVV10": -6.8, "rev-vdW-DF2": -6.59, "r²SCAN+rVV10 with spin–orbit coupling": -6.76}, "static_screening_length_in_r²SCAN+rVV10_Å": 122.3, "carriers_trapped_by_the_perfect_sheet": {"about": "In the same cells and methods, the sheet with no defect was searched for a pair of holes or of electrons that traps itself, from joined atoms and broken bonds, and in HSE06 for a single carrier, from a few distortions. A positive depth means that they are lower trapped than in the band, and a negative one that the state is metastable. No barrier to trapping was calculated, and none of this was checked against a measurement.", "states": [{"carriers": "two holes", "structure_in_HSE06": "Of the host's atoms, these have drawn together: S–S from 3.68 to 2.08 Å. Of the host's atoms, these have drawn apart: S–Zr from 2.56 to 3.67 Å (×2). The sheet bends by 0.3 Å across the cell.", "transition": "(+2/0)", "above_the_valence_band_eV": {"HSE06": -0.04, "screened hybrid": 0.24, "r²SCAN+rVV10": -0.44}}]}, "formation_energy_eV_per_formula_unit": {"HSE06": -5.29, "r²SCAN+rVV10": -5.19, "rev-vdW-DF2": -4.7}}, "formation_energy_when_neutral_eV": {"from solid Te (P3_121) and α-S": {"HSE06": 1.1, "r²SCAN+rVV10": 1.2, "rev-vdW-DF2": 1.17}, "on the two limits": "They are lower bounds, since a guest's own compounds with the host's elements may form first, which can raise them by several eV.", "Zr-rich, with Te from solid Te (P3_121)": {"HSE06": -1.55, "r²SCAN+rVV10": -1.4, "rev-vdW-DF2": -1.18}, "S-rich, with Te from solid Te (P3_121)": {"HSE06": 1.1, "r²SCAN+rVV10": 1.2, "rev-vdW-DF2": 1.17}}, "charge_with_the_Fermi_level_at_mid_gap": {"HSE06": "0", "screened hybrid": "0", "r²SCAN+rVV10": "0", "rev-vdW-DF2": "0"}, "charges_stable_within_the_gap": {"HSE06": [2, 0], "screened hybrid": [2, 0]}, "charge_transition_levels": [{"transition": "(+2/+1)", "from_the_vacuum_eV": {"HSE06": -6.62, "screened hybrid": -6.77, "r²SCAN+rVV10": -6.82, "rev-vdW-DF2": -6.82, "r²SCAN+rVV10 with spin–orbit coupling": -6.86}, "above_the_valence_band_eV": {"HSE06": 0.49, "screened hybrid": 0.73, "r²SCAN+rVV10": -0.02, "rev-vdW-DF2": -0.23, "r²SCAN+rVV10 with spin–orbit coupling": -0.1}, "below_the_conduction_band_eV": {"HSE06": 1.57, "screened hybrid": 2.12, "r²SCAN+rVV10": 1.55, "rev-vdW-DF2": 1.37, "r²SCAN+rVV10 with spin–orbit coupling": 1.59}, "notes_on_the_results": {"caution": ["In HSE06 the charge +1 is never the lowest (negative U)."]}}, {"transition": "(+1/0)", "from_the_vacuum_eV": {"HSE06": -6.85, "screened hybrid": -6.88, "r²SCAN+rVV10": -6.76, "rev-vdW-DF2": -6.63, "r²SCAN+rVV10 with spin–orbit coupling": -6.71}, "above_the_valence_band_eV": {"HSE06": 0.25, "screened hybrid": 0.63, "r²SCAN+rVV10": 0.04, "rev-vdW-DF2": -0.03, "r²SCAN+rVV10 with spin–orbit coupling": 0.05}, "below_the_conduction_band_eV": {"HSE06": 1.8, "screened hybrid": 2.23, "r²SCAN+rVV10": 1.5, "rev-vdW-DF2": 1.17, "r²SCAN+rVV10 with spin–orbit coupling": 1.45}, "notes_on_the_results": {"caution": ["In HSE06 the charge +1 is never the lowest (negative U)."]}}, {"transition": "(+2/0)", "from_the_vacuum_eV": {"HSE06": -6.74, "screened hybrid": -6.82, "r²SCAN+rVV10": -6.79, "rev-vdW-DF2": -6.73, "r²SCAN+rVV10 with spin–orbit coupling": -6.78}, "above_the_valence_band_eV": {"HSE06": 0.37, "screened hybrid": 0.68, "r²SCAN+rVV10": 0.01, "rev-vdW-DF2": -0.13, "r²SCAN+rVV10 with spin–orbit coupling": -0.03}, "below_the_conduction_band_eV": {"HSE06": 1.68, "screened hybrid": 2.18, "r²SCAN+rVV10": 1.53, "rev-vdW-DF2": 1.27, "r²SCAN+rVV10 with spin–orbit coupling": 1.52}}], "agreement_of_the_methods": "HSE06, r²SCAN+rVV10 and rev-vdW-DF2 agree on the sign of the formation energy from the elements, and span 0.10 eV, or 8% of the largest. HSE06, screened hybrid, r²SCAN+rVV10 and rev-vdW-DF2 agree on its charge at mid-gap. From the vacuum, the 4 functionals' (+2/+1) levels span 0.20 eV, or 10% of HSE06's gap. From the vacuum, the 4 functionals' (+1/0) levels span 0.25 eV, or 12% of HSE06's gap. From the vacuum, the 4 functionals' (+2/0) levels span 0.09 eV, or 4% of HSE06's gap.", "states": [{"charge": 2, "method": "HSE06", "net_spin_μB": 0, "structure": "One Te lies 0.63 Å outwards and 0.62 Å sideways from a site of S, with 1 S at 2.44 Å and 3 Zr at 2.99, 3.08 and 3.66 Å. Of the host's atoms, these have drawn apart: S–Zr from 2.56 to 3.48 Å. The sheet bends by 0.3 Å across the cell.", "Bader_charges_e": ["Te -0.10"], "one_electron_levels_in_the_gap_eV": {"HSE06": ["0.07: filled, 61% on S, 28% on Te, 11% on Zr"], "r²SCAN+rVV10 with spin–orbit coupling": ["0.04 (×2): filled"]}, "charge_correction_eV": 1.81, "nearest_atoms": ["Te 0.00 0.00 1.85", "S -2.41 0.02 1.43", "Zr 0.59 -2.15 -0.27", "Zr 2.61 1.33 -0.34", "Zr -1.28 1.29 -0.52", "S -1.22 -3.16 1.24", "S 4.12 0.19 1.33", "S 2.36 3.27 1.24", "S -1.25 3.30 1.10", "S 2.40 -0.91 -1.53", "S 2.37 -3.02 1.31", "S -1.21 -0.98 -1.66", "S 0.67 2.27 -1.69"], "next_states_found": [{"higher_by_eV": {"HSE06": 0.5}, "net_spin_μB": 2, "structure": "One Te lies 0.58 Å outwards from a site of S, with 3 Zr at 3.22 Å. The sheet bends by 0.4 Å across the cell."}]}, {"charge": 1, "method": "HSE06", "net_spin_μB": 1, "structure": "One Te lies 0.54 Å outwards and 0.08 Å sideways from a site of S, with 3 Zr at 2.99, 3.03 and 3.15 Å. The sheet bends by 0.1 Å across the cell.", "largest_moments_μB": ["Te 0.54", "S 0.06", "S 0.06"], "Bader_charges_e": ["Te -0.50"], "one_electron_levels_in_the_gap_eV": {"HSE06": ["0.11: up, filled, 73% on S, 19% on Te, 8% on Zr", "0.19: down, filled, 64% on S, 26% on Te, 10% on Zr", "0.91: down, empty, 45% on Te, 37% on S, 18% on Zr"], "r²SCAN+rVV10 with spin–orbit coupling": ["0.12 (×2): filled", "0.38: empty"]}, "charge_correction_eV": 0.46, "nearest_atoms": ["Te 0.00 0.00 1.86", "Zr 0.07 -2.18 -0.18", "Zr -1.86 1.18 -0.22", "Zr 2.00 1.18 -0.27", "S 3.62 0.06 1.34", "S -3.53 0.05 1.35", "S 1.86 3.17 1.32", "S -1.76 -3.11 1.35", "S -1.75 -1.01 -1.52", "S 1.88 -1.02 -1.53", "S 0.05 2.17 -1.56", "S -1.77 3.24 1.31", "S 1.90 -3.15 1.33"], "next_states_found": [{"higher_by_eV": {"HSE06": 1.03}, "net_spin_μB": 1, "structure": "One Te lies 0.63 Å outwards and 0.59 Å sideways from a site of S, with 1 S at 2.45 Å and 3 Zr at 2.99, 3.07 and 3.63 Å. Of the host's atoms, these have drawn apart: S–Zr from 2.56 to 3.51 Å. The sheet bends by 0.3 Å across the cell."}]}, {"charge": 0, "method": "HSE06", "net_spin_μB": 0, "structure": "One Te lies 0.52 Å outwards from a site of S, with 3 Zr at 2.91 Å.", "Bader_charges_e": ["Te -0.85"], "one_electron_levels_in_the_gap_eV": {"HSE06": ["0.14 (×2): filled, 71% on S, 19% on Te, 10% on Zr"], "r²SCAN+rVV10 with spin–orbit coupling": ["0.03 (×2): filled", "0.16 (×2): filled"]}, "nearest_atoms": ["Te 0.00 0.00 2.03", "Zr 0.00 -2.17 0.09", "Zr -1.88 1.09 0.09", "Zr 1.88 1.09 0.09", "S -1.81 -1.04 -1.31", "S 1.80 -1.04 -1.31", "S 0.00 2.08 -1.31", "S 3.73 -0.01 1.50", "S 1.86 3.23 1.50", "S -1.87 -3.23 1.50", "S -1.86 3.23 1.50", "S 1.87 -3.23 1.50", "S -3.73 -0.01 1.50"]}], "run_times": ["r²SCAN+rVV10 single point in our DFT code (36 atoms): 11 s on 4 vCPUs (AMD EPYC).", "r²SCAN+rVV10 rough relaxations of the search, up to eight in turn, in our DFT code, 14 runs (36 atoms): 23 to 702 s each on 4 vCPUs (AMD EPYC, Intel Xeon).", "relaxations with a learned potential, and not DFT (36 atoms): 4 s on one shared H100.", "relaxations with the learned potential PET-MAD, and not DFT (36 atoms): 44 s on 16 vCPUs (Intel Xeon).", "r²SCAN+rVV10 single point in our DFT code, 5 runs (108 atoms): 29 to 143 s each on 16 vCPUs (AMD EPYC, Intel Xeon).", "r²SCAN+rVV10 relaxation in our DFT code, 6 runs (108 atoms): 53 to 299 s each on 16 vCPUs (AMD EPYC, Intel Xeon, Intel Xeon Platinum 8488C).", "HSE06 single point in our DFT code (108 atoms): 15 s on one H200.", "HSE06 relaxation in our DFT code, 5 runs (108 atoms): 147 to 1,045 s each on 16 vCPUs (AMD EPYC, AMD EPYC 9755, Intel Xeon).", "HSE06 relaxation in our DFT code, 2 runs (108 atoms): 11 to 16 s each on one H200.", "HSE06 relaxation in our DFT code (108 atoms): 19 s on one H100.", "HSE06 search for a lower electronic state in our DFT code, 3 runs (108 atoms): 1,808 to 2,199 s each on 16 vCPUs (AMD EPYC 9755, Intel Xeon).", "r²SCAN+rVV10 search for a lower electronic state in our DFT code, 3 runs (108 atoms): 110 to 378 s each on 16 vCPUs (AMD EPYC, Intel Xeon, Intel Xeon Platinum 8488C).", "screened hybrid single point in our DFT code (108 atoms): 24 s on one H100.", "screened hybrid single point with a search for a lower electronic state in our DFT code, 3 runs (108 atoms): 760 to 3,050 s each on 32 vCPUs (AMD EPYC, AMD EPYC 9755, Intel Xeon).", "rev-vdW-DF2 single point in our DFT code (108 atoms): 21 s on 16 vCPUs (AMD EPYC).", "rev-vdW-DF2 relaxation with a search for a lower electronic state in our DFT code, 3 runs (108 atoms): 93 to 180 s each on 16 vCPUs (AMD EPYC, AMD EPYC 9755, Intel Xeon).", "r²SCAN+rVV10 spin–orbit single point in our DFT code (108 atoms): 16 s on one H200.", "r²SCAN+rVV10 spin–orbit single point with a search for a lower electronic state in our DFT code, 3 runs (108 atoms): 266 to 738 s each on 32 vCPUs (AMD EPYC 9755, Intel Xeon)."]}